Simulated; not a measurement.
{"property": "core-level binding energies and their shifts (XPS)", "surface": "bare Ge(100), with buckled dimers (p(2×2))", "species": "GeCl4 (germanium tetrachloride), after a reaction on the surface. It is split into Cl2Ge (bonded to the surface's Ge) and 2 × Cl (bonded to the surface's Ge). Within the adsorbate 2 Ge–Cl bonds opened.", "structure_from": "r²SCAN+rVV10 in our DFT code relaxed it, after a search with a learned potential. That search was for the whole adsorbate and met this product on the way, so other products may lie lower, and the barrier to it wasn't calculated. In that functional it lies at -3.10 eV from the clean slab and the free adsorbate.", "series": ["Core levels of the products of the adsorption of the compounds MCl4 on bare Ge(100), with buckled dimers (p(2×2)), changing the central atom M"], "slab": "The slab was cut from the bulk crystal, with 7 atomic layers and an H-capped back. The lowest 2 layers and their H are held. Here its cell has 57 Ge, 16 H and 4 Cl in all, on 1.28 nm², which makes 0.78 of the added species per nm². The p(2×2) buckling stands in for the real face's closely related c(4×2).", "definition": "A binding energy is the energy that takes one electron out of that atom's core shell, with the other electrons relaxed and the nuclei held, as in the main line of an X-ray photoelectron spectrum (XPS). It counts from the clean face's vacuum level, with the substrate's own lines held where they are on the clean face, as spectra are aligned in practice. A measured spectrum counts from the sample's Fermi level, and so lies several eV lower, so it's the distances between the lines here, the substrate's included, that compare with one. A shift is this line less the other, so that a positive one is a higher binding energy. Its initial-state part is the change in the depth of the shell's Kohn–Sham level without a hole, and its final-state part is the rest, which is negative where the hole is better screened. Satellites, multiplets and vibrations are left out.", "method": "Plane-wave PAW DFT in VASP 6.6.1, in r²SCAN, HSE06 and PBEsol, all on that one structure, with a cutoff of 450 eV, real-space projectors, Gaussian smearing of 0.05 eV, a shifted 2×2 mesh, and the Coulomb kernel cut off across the vacuum. The PAW files are Ge_d, H and Cl_GW. Each energy is the difference of two self-consistent total energies, with and without the hole (ΔSCF). The hole is spherical and has no spin, and the rest of the core is frozen. The runs have no spin. The electron leaves the slab. Our own classical correction turns the thin slab, with a hole in every cell, into a thick solid with one hole. It treats the hole as a charge in a layered dielectric (after Komsa and Pasquarello, Phys. Rev. Lett. 110, 095505, 2013), whose permittivity is the slab's own answer to a field in r²SCAN. With a hole the bands' fillings are held, with few or no empty bands, so VASP's warnings of too few bands and of their order are expected. The energy is minimised until a step gains under 3 meV, or for at most 16 steps (twice, if those still gain over 30), in PBEsol from the ground state's orbitals, and then in each other functional from the last one's. That aims at the state which grows out of the ground state, though where the hole pulls an empty level down, electrons can drift into it. Ge's 3d shell is in the valence, so a hole in its 3p shell stands in for one in 3d. HSE06 took one point of that mesh, plus r²SCAN's change from there to the whole mesh. Charges are Bader's, from critic2, and count the hole's own. They're only a rough guide to a shift, since a hole makes its atom's basin swell, and the border between two atoms of one element moves easily. So a species' gain of Bader electrons overstates what the hole draws from the slab, most of all where its atom is bonded to the surface. A bond here is a distance within about 0.4 Å of the sum of two covalent radii.", "scale": "The calculation gives only differences, so each functional is made to match one measured line of each element, which no shift depends on: Ge 3d5/2 at 36.85 eV in GeH4 gas (our estimate from the unresolved doublet's 36.9 eV in Perry and Jolly, 1973, on a later calibration); Cl 2p3/2 at 207.39 eV in HCl gas (as given by Beach, 1985).", "known_errors": "Our lab check was on bare and ended faces of Si, Ge, diamond and SiC, small organic molecules on Si and Ge, and bare III–V faces. r²SCAN missed 31 measured shifts between two lines of one element in one sample by 0.12 eV on average, or 25% of their mean size (HSE06 by 0.12 eV and PBEsol by 0.14 eV), and by 0.6 at most, and had the right sign in 24 of the 25 of 0.2 eV or more. It missed 6 distances between lines of unlike elements by 0.17 eV on average, or 0.06% (HSE06 by 0.16 eV and PBEsol by 0.24 eV), and by 0.3 at most. In a change of those from one species or surface to another it missed by 0.23 eV, or 25% of the changes' mean size. That met our own marks. It had no case like this one, with such a species on this sort of substrate, so these values' errors may be larger. On the molecules by which we chose the PAW files, r²SCAN's shifts differed on average from those of all-electron PySCF, whose whole core relaxes, by 0.04 eV for Ge (1%; 5 molecules; 0.10 eV in the final-state part alone) and 0.09 eV for Cl (3%; 7 molecules; 0.03 eV in the final-state part alone). In tests on a few insulators and semiconductors, a line moved by 0.03 eV on average and 0.16 at most with the holes twice as far apart, at the same coverage (21 holes, in PBEsol); by 0.03 eV on average and 0.10 at most with a thicker slab (9 holes, in PBEsol); by 0.01 eV on average and 0.08 at most with a finer k-mesh (15 holes, in PBEsol); by 0.03 eV on average and 0.13 at most with a cutoff of 600 eV and exact projectors (9 holes, in r²SCAN). No shift of a surface species from a free molecule was checked against measurements, and such a one also has the error of the face's vacuum level. The lines are for this coverage, and include the field of the species in the other cells. In three PBEsol tests outside metals, a quarter of the coverage moved a line by 0.14 to 0.37 eV, or 14 to 27% of the species' change to the vacuum level. A line also depends on its structure: bonds 0.02 Å shorter moved one molecule's Hf 4f by 0.22 eV.", "substrate": {"about": "Its own lines are of a hole on one atom near the clean slab's middle, which is only 4 Å under its outermost atoms, moved by their initial-state shifts to the mean of that element's atoms there.", "binding_energy_eV": {"Ge 3d5/2": {"r²SCAN": 33.8, "HSE06": 33.82, "PBEsol": 33.82}}, "standard_deviation_of_those_atoms'_levels_in_r²SCAN_eV": {"Ge": 0.07}, "electronic_permittivity_in_the_slab's_middle_in_r²SCAN": 16.3, "change_of_the_vacuum_level_from_the_clean_face's_in_r²SCAN_eV": 0.34}, "lines": [{"line": "Ge 3d5/2", "atom": "Ge1", "which_is": "Ge in Cl2Ge, bonded to 2 Cl, and to Ge of the surface", "atoms_like_it_with_itself": 1, "bond_lengths_ang": {"Cl": [2.42, 2.44], "surface Ge": [2.55]}, "height_over_the_clean_face's_outermost_heavy_atom_ang": 2.0, "doubt": "Its energy was slow to settle, probably as electrons drifted into a level that the hole pulls down. So every functional's value may include some or all of that transfer, and a measured line may be split, or lie higher. ", "binding_energy_eV": {"r²SCAN": 35.27, "HSE06": 35.41, "PBEsol": 35.22}, "shifts": [{"from": "the substrate's own line", "eV": {"r²SCAN": 1.47, "HSE06": 1.59, "PBEsol": 1.4}, "initial-state_part_in_r²SCAN_eV": 0.9, "final-state_part_in_r²SCAN_eV": 0.57}, {"from": "free GeCl4's Ge bonded to 4 Cl", "eV": {"r²SCAN": -4.15, "HSE06": -4.11, "PBEsol": -4.04}, "initial-state_part_in_r²SCAN_eV": -1.84, "final-state_part_in_r²SCAN_eV": -2.31}], "in_r²SCAN": {"bader_charge_without_and_with_the_hole_e": [0.77, 0.78], "species'_gain_of_bader_electrons_with_the_hole": 0.69, "correction_for_the_hole's_images_already_included_eV": 2.39}}, {"line": "Cl 2p3/2", "atom": "Cl2", "which_is": "Cl, bonded to Ge of the surface", "atoms_like_it_with_itself": 2, "bond_lengths_ang": {"surface Ge": [2.21]}, "height_over_the_clean_face's_outermost_heavy_atom_ang": 1.5, "binding_energy_eV": {"r²SCAN": 202.88, "HSE06": 202.81, "PBEsol": 202.87}, "shifts": [{"from": "free GeCl4's Cl bonded to Ge", "eV": {"r²SCAN": -3.64, "HSE06": -3.72, "PBEsol": -3.64}, "initial-state_part_in_r²SCAN_eV": -1.51, "final-state_part_in_r²SCAN_eV": -2.13}], "in_r²SCAN": {"bader_charge_without_and_with_the_hole_e": [-0.58, 0.06], "species'_gain_of_bader_electrons_with_the_hole": 0.27, "range_of_the_like_atoms'_initial-state_shifts_from_this_one_eV": [0.0, 0.31], "correction_for_the_hole's_images_already_included_eV": 2.46}}, {"line": "Cl 2p3/2", "atom": "Cl3", "which_is": "Cl in Cl2Ge, bonded to Ge, and to Ge of the surface", "atoms_like_it_with_itself": 2, "bond_lengths_ang": {"Ge": [2.44], "surface Ge": [2.44]}, "height_over_the_clean_face's_outermost_heavy_atom_ang": 1.8, "binding_energy_eV": {"r²SCAN": 203.78, "HSE06": 203.72, "PBEsol": 203.74}, "shifts": [{"from": "free GeCl4's Cl bonded to Ge", "eV": {"r²SCAN": -2.74, "HSE06": -2.81, "PBEsol": -2.76}, "initial-state_part_in_r²SCAN_eV": -0.16, "final-state_part_in_r²SCAN_eV": -2.58}], "in_r²SCAN": {"bader_charge_without_and_with_the_hole_e": [-0.54, 0.03], "species'_gain_of_bader_electrons_with_the_hole": 0.35, "range_of_the_like_atoms'_initial-state_shifts_from_this_one_eV": [0.0, 0.07], "correction_for_the_hole's_images_already_included_eV": 2.44}}, {"line": "Ge 3d5/2", "atom": "Ge4", "which_is": "surface Ge bonded to 3 Ge, and to Cl of the species", "atoms_like_it_with_itself": 1, "bond_lengths_ang": {"Ge": [2.46, 2.47, 2.6], "species Cl": [2.21]}, "height_over_the_clean_face's_outermost_heavy_atom_ang": -0.4, "binding_energy_eV": {"r²SCAN": 34.03, "HSE06": 34.07, "PBEsol": 34.03}, "shifts": [{"from": "the substrate's own line", "eV": {"r²SCAN": 0.23, "HSE06": 0.25, "PBEsol": 0.21}, "initial-state_part_in_r²SCAN_eV": 0.05, "final-state_part_in_r²SCAN_eV": 0.18}], "in_r²SCAN": {"bader_charge_without_and_with_the_hole_e": [0.41, 0.18], "correction_for_the_hole's_images_already_included_eV": 2.28}}, {"line": "Ge 3d5/2", "atom": "Ge5", "which_is": "surface Ge bonded to 3 Ge, and to Cl of the species", "atoms_like_it_with_itself": 3, "bond_lengths_ang": {"Ge": [2.43, 2.5, 2.52], "species Cl": [2.44]}, "height_over_the_clean_face's_outermost_heavy_atom_ang": -0.6, "binding_energy_eV": {"r²SCAN": 34.29, "HSE06": 34.41, "PBEsol": 34.24}, "shifts": [{"from": "the substrate's own line", "eV": {"r²SCAN": 0.49, "HSE06": 0.59, "PBEsol": 0.42}, "initial-state_part_in_r²SCAN_eV": 0.5, "final-state_part_in_r²SCAN_eV": -0.01}], "in_r²SCAN": {"bader_charge_without_and_with_the_hole_e": [0.27, 0.0], "range_of_the_like_atoms'_initial-state_shifts_from_this_one_eV": [-0.07, 0.01], "correction_for_the_hole's_images_already_included_eV": 2.26}}, {"line": "Ge 3d5/2", "atom": "Ge6", "which_is": "surface Ge bonded to 3 Ge, and to Ge of the species", "atoms_like_it_with_itself": 1, "bond_lengths_ang": {"Ge": [2.43, 2.45, 2.49], "species Ge": [2.55]}, "height_over_the_clean_face's_outermost_heavy_atom_ang": -0.4, "binding_energy_eV": {"r²SCAN": 33.74, "HSE06": 33.79, "PBEsol": 33.76}, "shifts": [{"from": "the substrate's own line", "eV": {"r²SCAN": -0.06, "HSE06": -0.03, "PBEsol": -0.06}, "initial-state_part_in_r²SCAN_eV": -0.08, "final-state_part_in_r²SCAN_eV": 0.02}], "in_r²SCAN": {"bader_charge_without_and_with_the_hole_e": [-0.05, -0.39], "correction_for_the_hole's_images_already_included_eV": 2.3}}], "agreement_of_the_functionals": {"shifts_whose_sign_they_agree_on": 6, "shifts_whose_sign_they_disagree_on": 0, "other_shifts_within_0.1_eV_of_zero_in_one_or_more": 1, "their_mean_span": "0.10 eV, or 6% of the shifts' mean size"}, "clean_face's_top_atoms'_binding_energies_in_r²SCAN_eV": ["Ge bonded to 3 Ge, 0.0 Å deep: 33.29", "Ge bonded to 4 Ge, 1.6 Å deep: 33.65", "Ge bonded to 3 Ge, 0.8 Å deep: 33.86"], "structure": {"about": "In Å, with z along the outward normal. The atoms with lines are numbered, and the rest of the species and the slab's nearest atoms follow.", "cell_ang": [[11.313, 0.0, 0.0], [0.0, 11.313, 0.0], [0.0, 0.0, 22.0]], "atoms": ["Ge1 0.00 0.00 0.00", "Cl2 2.64 7.79 -0.55", "Cl3 -1.89 1.52 -0.26", "Ge4 3.47 6.97 -2.43", "Ge5 2.25 2.37 -2.63", "Ge6 -0.38 -0.48 -2.47", "Cl 1.86 1.50 -0.39", "Cl 0.00 4.69 -0.49", "Ge 0.52 4.20 -2.55", "Ge 1.36 0.48 -3.86", "Ge -2.19 1.22 -2.66", "Ge -1.42 -2.36 -3.67", "Ge 1.55 6.09 -3.71", "Ge 4.41 8.90 -3.62", "Ge 4.32 3.46 -3.53", "Ge 5.24 5.14 -1.88", "Ge 2.87 4.65 -5.18", "Ge 0.00 1.89 -5.32", "Ge 5.67 7.53 -5.20"]}, "run_times": ["the ground state of a slab in VASP, in PBEsol and then r²SCAN, with its answer to a field (77 atoms): 833 s on 16 vCPUs (Intel Xeon).", "the ground state of a slab in VASP, in PBEsol and then r²SCAN and then HSE06 (77 atoms): 2,420 s on 16 vCPUs (AMD EPYC).", "a core hole of a slab in VASP, in PBEsol and then r²SCAN, 6 runs (77 atoms): 498 to 785 s each on 16 vCPUs (AMD EPYC, Intel Xeon).", "a core hole of a slab in VASP, in PBEsol and then r²SCAN and then HSE06, 6 runs (77 atoms): 1,200 to 1,777 s each on 16 vCPUs (AMD EPYC, Intel Xeon)."]}